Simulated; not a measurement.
{"formula": "La3AgAl2", "space_group": "P4/mmm", "property": "Bader charges", "method": {"name": "r²SCAN, with Bader's analysis of the density", "program": "our DFT code", "known_error": "In our tests on over 100 crystals, our DFT code's and VASP's mean charges of an element differed by 0.01 e in the median, and by about 0.3 e at most, in perchlorates, where our DFT code's match a calculation with all the electrons."}, "notes": ["Sites are numbered by element in the order of the structure's list, and are given only where an element's atoms differ by 0.05 e or more.", "A Bader charge is not an oxidation state: in a salt it's usually smaller, and in an alloy it also counts how the atoms share the space.", "Our own script averages the atoms' charges, and gives any maximum of the density on a bond between two like atoms of a non-metal or metalloid to those atoms.", "Electrons between the atoms, as in an electride, count as an atom's unless the density has a maximum there."], "values": {"mean_charges_e": {"La": 1.12, "Ag": -1.07, "Al": -1.15}, "charges_of_unlike_sites_e": {"La1": 1.09, "La2": 1.14}, "mean_basin_volumes_Å3": {"La": 25.4, "Ag": 29.5, "Al": 30.1}}, "structure": {"cell": {"a": 3.694, "c": 12.163}, "sites": [["La", "1a", 0, 0, 0], ["La", "2g", 0, 0, 0.3305], ["Ag", "1d", 0.5, 0.5, 0.5], ["Al", "2h", 0.5, 0.5, 0.1709]], "relaxed_in": "r²SCAN", "starting_structure": "a calculated one from the Alexandria database"}, "ground_state": {"method": "r²SCAN", "program": "our DFT code", "energy_above_hull_meV_per_atom": 56, "magnetic_order": "none"}, "run_times": {"this_property": ["Our DFT code, r²SCAN single point with Bader charges (6 atoms, 512 k-points): 12 s on 4 vCPUs (AMD EPYC)."]}}